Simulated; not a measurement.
{"formula": "PrOsH5", "space_group": "Cmcm", "property": "band gap", "method": {"name": "HSE06, without phonons or spin–orbit coupling, but for the values that name the coupling", "program": "our DFT code", "known_error": "In our tests on 13 compounds of Ru, Rh or Os without moments, to which it gave under 2.3 eV, HSE06's gap was always wider than the measured one, by 0.35 eV on average."}, "notes": ["HSE06's band edges were sought on its k-mesh, at points where the ground state's bands lie at or near their edges, and where its own levels pointed to a narrower gap. So a place that symmetry doesn't fix is usually taken from those bands, and is only rough.", "Real 4f levels can lie within the gap, and absorb light below it.", "Coordinates of k are in the reciprocal axes of the conventional cell.", "The remaining notes are on the crystal's structure and ground state.", "Pr is calculated as trivalent, with its 4f electrons held in the core, so their moment and levels are left out. Its PAW file is pslibrary's, regenerated with an added f projector that was set by agreement with VASP.", "The ground state's values with spin–orbit coupling are our DFT code's without it, plus the changes that VASP finds in r²SCAN, since our DFT code can't add it with our PAW files that hold 4f electrons in the core."], "structure": {"cell": {"a": 4.979, "b": 8.548, "c": 6.338}, "sites": [["Pr", "4c", 0, 0.3359, 0.25], ["Os", "4a", 0, 0, 0], ["H", "4c", 0, 0.8992, 0.25], ["H", "16h", 0.2476, 0.3774, 0.5682]], "relaxed_in": "r²SCAN", "starting_structure": "a guess, made by putting other elements into another crystal's structure, and relaxing or resizing it with learned potentials"}, "values": {"band_gap_eV": 2.49, "gap_type": "indirect", "valence_top_at": "near k = (0.01, 0.01, 0.23)", "conduction_bottom_at": "near k = (0.14, 0.01, 0.29)", "least_direct_gap_eV": 2.54, "least_direct_gap_at": "near k = (0, 0, 0.27)", "band_gap_with_spin_orbit_eV": 2.39, "least_direct_gap_with_spin_orbit_eV": 2.46}, "ground_state": {"method": "r²SCAN", "program": "our DFT code", "energy_above_hull_meV_per_atom": 0, "band_gap_eV": 1.73, "band_gap_with_spin_orbit_eV": 1.63, "magnetic_order_without_4f_moments": "none"}, "notes_on_the_results": {"notes": ["At their nearest, the two edges' k-points lie 0.18 Å⁻¹ apart.", "The gap with spin–orbit coupling is HSE06's, less the 0.10 eV that the coupling takes from the gap in VASP's r²SCAN on this structure. That is only an estimate. The least direct gap with it is estimated in the same way. The coupling can't be added in our DFT code, since our PAW files with 4f electrons in the core are only scalar-relativistic."]}, "run_times": {"this_property": ["Our DFT code, HSE06 single point with band energies (14 atoms, 90 k-points, bands at 8 k-points): 1.9 min on 16 vCPUs (Intel Xeon)."]}}